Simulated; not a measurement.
{"title": "Next cycle's ligand exchange, on α-cristobalite SiO₂(101) with 4.9 single silanols per nm²: first ZrCl₄ binds at O–H and loses Cl as HCl; then H₂O replaces the grafted group's Cl with OH, releasing HCl (three times); and in this step LaCp₃ binds at the grafted group's O–H and loses Cp as CpH", "sort": "next cycle's ligand exchange", "process": "Steps of this sort occur in a precursor's half-cycle of atomic layer deposition. These molecules and this surface are one of many combinations that were calculated for comparison, and need not be a working process.", "equation": "Zr–O–H* + LaCp₃ → Zr–O–La(C₅H₅)₂* + CpH", "notation": "A star marks what is bound to the surface. The atoms before a grafted atom count the surface's hydrogens that its ligands have taken, and it may be bonded to more. Cp is cyclopentadienyl.", "surface": "α-cristobalite SiO₂(101) with 4.9 single silanols per nm², carrying the product of O–H* + ZrCl₄ → O–ZrCl₃* + HCl, and then of O–ZrCl₃* + H₂O → O–ZrCl₂(OH)* + HCl, and then of O–ZrCl₂(OH)* + H₂O → O–ZrCl(OH)₂* + HCl, and then of O–ZrCl(OH)₂* + H₂O → O–Zr(OH)₃* + HCl. Its Zr atom is bonded to one O and one OH of the face's own", "molecules": ["ZrCl₄, zirconium tetrachloride", "H₂O, water", "LaCp₃, tris(cyclopentadienyl)lanthanum", "CpH, cyclopentadiene"], "series": [{"series": "on α-cristobalite SiO₂(101) with 4.9 single silanols per nm², at a grafted M–OH: LaCp₃ binds at O–H and loses Cp as CpH", "what_changes": "the hydroxide or amide that is grafted beneath", "here": "Zr(OH)₃"}], "method": {"slab": "The slab was cut from the bulk crystal, with two sheets of tetrahedra. Its lowest layers are held at the bulk's places, and their cut bonds are capped with H. Its top was annealed with the learned potential PET-MAD-S 1.6, and r²SCAN+rVV10 then chose among several forms. The cell has r²SCAN+rVV10's own lattice constants. For this record DFT relaxed all but the 40 held atoms of the slab's 118 (ZrSi₃₂H₁₈O₆₇), in a periodic cell of 12.86 by 12.86 Å at 99° (1.63 nm²) that is 27.5 Å high. Any DFT that went into making the slab beforehand, as for its lattice constants, was done in our DFT code, another plane-wave PAW code.", "dft": "Plane-wave PAW DFT in VASP 6.6.1, with a cutoff of 500 eV, the Γ point alone, Gaussian smearing of 0.01 eV and a dipole correction. Each gas is one molecule in a box, at the same cutoff. The PAW datasets are VASP's C_GW_new, H_GW, La_GW, O_GW_new, Si and Zr_sv_GW, whose projectors are applied in real space on slabs. Structures were converged on r²SCAN+rVV10's own forces, to 0.03 eV/Å unless a doubt says otherwise, by our optimiser, in which a learned potential only chooses the next point. Each energy is then a single point from a fresh start, with its total moment held at a whole number. Where a closed shell on a slab had orbitals that polarise easily, or a narrow gap, a start with opposed moments was tried too, and a triplet if that won, if the gap was narrow or, in r²SCAN+rVV10, if one atom had filled and empty levels close together. A molecule with a small gap was tried at other total moments. Other methods began from r²SCAN+rVV10's moments, and on a slab kept an open shell's total. The lowest state is given, and that search can miss a lower one. The values in HSE06-D3(BJ), rev-vdW-DF2 and RPBE are such single points on r²SCAN+rVV10's structures, and not those methods' own minima or saddles. RPBE has no dispersion term, so can put a state that dispersion binds, as it does a large adsorbed molecule, far too high. Short launches in RPBE start each run, seed its spins, and print the charges of r²SCAN+rVV10's orbitals, which they then hold still. Their energies and forces, of which VASP can warn, aren't used.", "search": "Paths were searched with the potential PET-MAD (PET-MAD-S 1.6, learned from r²SCAN without spin), with D3(BJ) added. From 8 choices of reacting atoms it relaxed 207 poses with the bonds half made, tried to climb from 32 of them to saddles, and drove the bonds from 20 other starts, and found 46 paths, repeats included. The choices were of these sorts: at an OH bonded to one Zr, with that group's own hydrogen; at an OH bonded to one Zr, with the proton of a neighbour, an OH bonded to one Zr. A second learned potential made 190 further searches for saddles and relaxed 200 poses of the adsorbed gas. The path that is given began as the second potential's proposal. 10 of the lowest paths were then tried in DFT. The record gives one that runs downhill from the gas if there is one, and otherwise the lowest, preferring those without side reactions. Each saddle has a negative curvature in DFT, and was followed down on both sides. A lower path, or another reaction altogether, may exist. Any barrier between the gas and the path's start wasn't searched for in DFT.", "zero_point_terms": "They are harmonic, from the vibrations of 14 atoms at and around the reacting bonds, with all the others held. Each is for r²SCAN+rVV10's own states, and needn't suit a method whose value is between others. None is given for a value whose free molecule isn't wholly among those atoms. DFT's are from central differences of 0.03 Å, which soften the turning of an X–H, so that a free H₂'s or HF's reads up to about 200i cm⁻¹. "}, "known_errors": ["This sort of step missed our check against measurements. Against 4 measured apparent activation energies, of silanes with silica's OH and of water with Al–CH₃, with zero-point terms added, r²SCAN+rVV10 was off by 0.27 eV on average (31% of their mean size), and too low in 2. On the same structures the error was 0.26 eV (30%) in HSE06-D3(BJ), 0.28 eV (33%) in rev-vdW-DF2, 0.48 eV (56%) in RPBE. Of 5 differences over 0.3 eV between those cases, r²SCAN+rVV10 had the right sign in 3, and was off by 0.45 eV (55%) on average. One reference was measured in supercritical CO₂, and one is our slope through two measured rates. No barrier of a metal precursor, or on a nitride, was checked. As a rough test of energies, one molecule's ligand exchanges in r²SCAN+rVV10 released this share of a whole cycle's measured heat, which includes the film's condensation: 72% for Al₂O₃. These checks, and any counts of repeated searches, are from calculations in our DFT code, another code. On our DFT code's structures for 81 cases, VASP's barriers and energies differed from that code's by a mean 0.016 eV in r²SCAN+rVV10 (1.4% of their mean size), by 0.009 eV or less in HSE06-D3(BJ) and RPBE (under 1%), and by 0.031 eV in rev-vdW-DF2 (3%). In the 38 quickest of 64 cases that were repeated whole, r²SCAN+rVV10's values differed by a median 0.013 eV (1%). But three of those searches ended with another path or site, and had values up to fourfold, or 1.5 eV, apart.", "In 97 random steps of this kind, searched with one potential, a second search with twice the tries found a path more than 0.1 eV lower, or one with no barrier, in 16, where barriers averaged 0.9 eV. Three slower ones hadn't ended, and neither search can find a mechanism that wasn't among its routes.", "In our DFT code, a finer k-mesh moved barriers and reaction energies by under 0.01 eV on average (under 1%), and by 0.17 eV at most.", "Energies are electronic ones, extrapolated to no smearing, with no zero-point, thermal or entropy terms and no spin–orbit coupling. They hold for this slab and coverage, and the slab's size wasn't varied for this case."], "doubts": ["Some of these results are doubtful; see the notes after them."], "reacting_bonds": {"site_and_mechanism": "at an OH bonded to one Zr, with that group's own hydrogen", "bonds_to_form": ["H115–C120", "La119–O114"], "bonds_to_break": ["O114–H115"], "bonds_free_to_break_or_stay": ["La119–C120", "La119–C121", "La119–C122", "La119–C123", "La119–C124"]}, "outcome": "One saddle was found on the path. The path's largest rise is from the path's start to the products apart.", "values": [{"quantity": "barrier", "definition": "The energy of the saddle less that of the path's start.", "eV": {"r²SCAN+rVV10": 0.68, "HSE06-D3(BJ)": 0.75, "rev-vdW-DF2": 0.56, "RPBE": 0.52}, "agreement": "The slab's 3 methods with dispersion span 0.19 eV, or 28% of r²SCAN+rVV10's value.", "zero_point_term_to_add_eV": {"r²SCAN+rVV10": -0.13}}, {"quantity": "saddle's energy from the gas", "definition": "The energy of the saddle less that of the reactants apart. It's negative where the saddle lies below the gas's level.", "eV": {"r²SCAN+rVV10": -0.85, "HSE06-D3(BJ)": -0.79, "rev-vdW-DF2": -0.76, "RPBE": 0.73}, "agreement": "The slab's 3 methods with dispersion agree on the sign, and span 0.09 eV, or 11% of r²SCAN+rVV10's value. RPBE, without dispersion, has the opposite sign to r²SCAN+rVV10."}, {"quantity": "reverse barrier", "definition": "The energy of the saddle less that of the path's end.", "eV": {"r²SCAN+rVV10": 0.57, "HSE06-D3(BJ)": 0.63, "rev-vdW-DF2": 0.56, "RPBE": 0.7}, "agreement": "The slab's 3 methods with dispersion span 0.07 eV, or 12% of r²SCAN+rVV10's value.", "zero_point_term_to_add_eV": {"r²SCAN+rVV10": -0.13}}, {"quantity": "largest rise", "definition": "Each method's own largest rise from one state to a later one, between the reactants and the products, among the states that it calculated. In r²SCAN+rVV10 it's from the path's start to the products apart.", "eV": {"r²SCAN+rVV10": 0.98, "HSE06-D3(BJ)": 0.87, "rev-vdW-DF2": 0.79, "RPBE": 0.73}, "agreement": "The slab's 3 methods with dispersion span 0.19 eV, or 19% of r²SCAN+rVV10's value.", "zero_point_term_to_add_eV": {"r²SCAN+rVV10": -0.03}}, {"quantity": "adsorption energy", "definition": "The energy of the path's start less that of the reactants apart. It's negative where the gas binds, before it reacts. Only places near the reacting sites were searched.", "eV": {"r²SCAN+rVV10": -1.53, "HSE06-D3(BJ)": -1.54, "rev-vdW-DF2": -1.32, "RPBE": 0.21}, "agreement": "The slab's 3 methods with dispersion agree on the sign, and span 0.22 eV, or 14% of r²SCAN+rVV10's value. RPBE, without dispersion, has the opposite sign to r²SCAN+rVV10."}, {"quantity": "reaction energy", "definition": "The energy of the products apart less that of the reactants apart. It's negative where the step releases energy. The surface after was relaxed from this path's end, and may not be in its lowest form.", "eV": {"r²SCAN+rVV10": -0.55, "HSE06-D3(BJ)": -0.67, "rev-vdW-DF2": -0.53, "RPBE": 0.18}, "agreement": "The slab's 3 methods with dispersion agree on the sign, and span 0.14 eV, or 25% of r²SCAN+rVV10's value. RPBE, without dispersion, has the opposite sign to r²SCAN+rVV10."}, {"quantity": "reaction energy to the lowest product found", "definition": "The same equation's energy, to the lowest product of a separate search over sites and conformers, which a learned potential proposed and DFT relaxed. No path to that product was calculated. This case's series take this value. Its route or site, before it relaxed: at an OH on Zr, with the proton of a neighbour, an OH bonded to one Si and one Zr, with the protons on and beside the graft free to move. In it O104 is bonded to Si81 and Zr111; O105 is bonded to H108 and Si82; H108 is bonded to O105; O112 is bonded to H113 and Zr111; H113 is bonded to O112; O114 is bonded to H115 and Zr111; H115 is bonded to O114; O116 is bonded to H118, Zr111 and La119; H118 is bonded to O116.", "eV": {"r²SCAN+rVV10": -1.71, "HSE06-D3(BJ)": -1.76, "rev-vdW-DF2": -1.62, "RPBE": -0.61}, "agreement": "The slab's 3 methods with dispersion agree on the sign, and span 0.14 eV, or 8% of r²SCAN+rVV10's value. RPBE, without dispersion, has the same sign as r²SCAN+rVV10."}, {"quantity": "reaction energy before anything leaves", "definition": "The energy of the path's end less that of the reactants apart.", "eV": {"r²SCAN+rVV10": -1.43, "HSE06-D3(BJ)": -1.41, "rev-vdW-DF2": -1.32, "RPBE": 0.03}, "agreement": "The slab's 3 methods with dispersion agree on the sign, and span 0.11 eV, or 8% of r²SCAN+rVV10's value."}, {"quantity": "desorption energy of what leaves", "definition": "The energy of the products apart less that of the path's end. It includes the surface's relaxation afterwards, and no barrier to it was searched for.", "eV": {"r²SCAN+rVV10": 0.88, "HSE06-D3(BJ)": 0.74, "rev-vdW-DF2": 0.79, "RPBE": 0.15}, "agreement": "The slab's 3 methods with dispersion agree on the sign, and span 0.14 eV, or 16% of r²SCAN+rVV10's value. RPBE, without dispersion, has the same sign as r²SCAN+rVV10.", "zero_point_term_to_add_eV": {"r²SCAN+rVV10": -0.04}}], "rate_constants": {"about": "log₁₀ of rates in s⁻¹ over one saddle at one site, by harmonic transition-state theory. Each takes its method's energies, and r²SCAN+rVV10's quantum vibrations of the atoms that the zero-point terms cover, with those under 50 cm⁻¹ raised to that. The spread is that of the methods with dispersion. It isn't the whole error, since tunnelling, other paths, anharmonic motion and the other atoms' entropy are left out. None is given where a barrier is too low for the theory, or from a molecule that the method binds by under 3kT. They haven't been checked against measurements, and aren't rates of growth or etching.", "tables": [{"of": "From the path's start over the saddle. The molecule can desorb instead, so this doesn't rank gases by how readily they react. The products lie above this saddle, so the whole step can be far slower.", "rates": [{"celsius": 100, "log10_per_second": {"r²SCAN+rVV10": 5.5, "HSE06-D3(BJ)": 4.4, "rev-vdW-DF2": 7.0, "RPBE": null}, "spread_in_decades": 2.6}, {"celsius": 200, "log10_per_second": {"r²SCAN+rVV10": 7.1, "HSE06-D3(BJ)": 6.2, "rev-vdW-DF2": 8.3, "RPBE": null}, "spread_in_decades": 2.1}, {"celsius": 300, "log10_per_second": {"r²SCAN+rVV10": 8.1, "HSE06-D3(BJ)": 7.4, "rev-vdW-DF2": 9.1, "RPBE": null}, "spread_in_decades": 1.7}, {"celsius": 400, "log10_per_second": {"r²SCAN+rVV10": 8.8, "HSE06-D3(BJ)": 8.2, "rev-vdW-DF2": 9.7, "RPBE": null}, "spread_in_decades": 1.5}]}, {"of": "Backwards from the path's end over the saddle. The molecule can desorb instead, so this doesn't rank gases by how readily they react.", "rates": [{"celsius": 100, "log10_per_second": {"r²SCAN+rVV10": 6.5, "HSE06-D3(BJ)": 5.8, "rev-vdW-DF2": 6.7, "RPBE": 4.8}, "spread_in_decades": 0.9}, {"celsius": 200, "log10_per_second": {"r²SCAN+rVV10": 7.8, "HSE06-D3(BJ)": 7.2, "rev-vdW-DF2": 7.9, "RPBE": null}, "spread_in_decades": 0.7}, {"celsius": 300, "log10_per_second": {"r²SCAN+rVV10": 8.6, "HSE06-D3(BJ)": 8.2, "rev-vdW-DF2": 8.7, "RPBE": null}, "spread_in_decades": 0.5}, {"celsius": 400, "log10_per_second": {"r²SCAN+rVV10": 9.2, "HSE06-D3(BJ)": 8.8, "rev-vdW-DF2": 9.3, "RPBE": null}, "spread_in_decades": 0.5}]}]}, "notes": ["In the search for the lowest product the protons around the graft could move. So its bridging O usually keeps an H, with a neighbouring group having lost one instead, and the graft can gain a further bond to the surface. The equation shows neither.", "HSE06-D3(BJ)'s exact exchange is on VASP's coarser grid (PRECFOCK = Fast). "], "states": {"about": "All of these are r²SCAN+rVV10's, unless a key names another method. An atom's number is its place in the cell, and a bonded neighbour is any atom within about 1.3 times the sum of the covalent radii, which at a saddle can be a mere contact. Energies count from the surface before the step, with any arriving gas far away. An imaginary wavenumber is from DFT's curvature along a direction that the optimiser's model gave, so its size is roughly a lower limit. Stiff vibrations are the harmonic ones above 1300 cm⁻¹, of the atoms around the reacting bonds alone. A slab's gap and edges are those of the whole thin slab at its k-points, surface states and underside included, so they aren't the material's own. Where a molecule has no bound empty level, its LUMO is a state of its box. The dipole is the whole cell's, and is positive where its positive end is on top. Bader's charges are from VASP's smooth valence density, in basins that critic2 found, and in tests lay up to 0.23 e from those of our DFT code (about 6% of Si's, and 10% of H's). Bader's charges are left out where their basins were doubtful, and on a slab with covalent bonds between like atoms, where their signs can mislead. Hirshfeld's are on another scale, and are usually several times smaller. ", "in_order": [{"state": "the surface before the step", "is": "a minimum", "lengths_Å": {"O114–H115": 0.96}, "stiff_vibrations_per_cm": [3913], "bonded_neighbours_Å": {"O114": "H115 0.96, Zr111 1.92", "H115": "O114 0.96"}, "bader_charges_e": {"O114": -1.32, "H115": 0.69}, "hirshfeld_charges_e": {"O114": -0.41, "H115": 0.17}, "gap_eV": {"r²SCAN+rVV10": 6.41, "HSE06-D3(BJ)": 7.47}, "band_edges_from_the_vacuum_eV": {"r²SCAN+rVV10": {"highest_filled": -7.67, "lowest_empty": -1.26}, "HSE06-D3(BJ)": {"highest_filled": -8.6, "lowest_empty": -1.13}}, "dipole_e_Å": 0.38}, {"state": "the arriving gas", "is": "a molecule of LaC₁₅H₁₅", "lengths_Å": {"La119–C120": 2.85, "La119–C121": 2.83, "La119–C122": 2.82, "La119–C123": 2.82, "La119–C124": 2.83}, "bonded_neighbours_Å": {"La119": "15 C at 2.81 to 2.85", "C120": "H125 1.08, C121 1.41, C124 1.41, La119 2.85", "C121": "H126 1.08, C120 1.41, C122 1.42, La119 2.83", "C122": "H127 1.08, C123 1.41, C121 1.42, La119 2.82", "C123": "H128 1.08, C122 1.41, C124 1.42, La119 2.82", "C124": "H129 1.08, C120 1.41, C123 1.42, La119 2.83"}, "homo_lumo_gap_eV": {"r²SCAN+rVV10": 3.19, "HSE06-D3(BJ)": 3.77}}, {"state": "the path's start", "is": "a minimum", "energy_eV": -1.53, "lengths_Å": {"H115–C120": 3.23, "La119–O114": 2.57, "O114–H115": 0.97, "La119–C120": 2.88, "La119–C121": 2.89, "La119–C122": 2.84, "La119–C123": 2.82, "La119–C124": 2.82}, "bonded_neighbours_Å": {"O114": "H115 0.97, Zr111 2.02, La119 2.57", "H115": "O114 0.97", "La119": "O114 2.57, 15 C at 2.82 to 2.89", "C120": "H125 1.08, C121 1.41, C124 1.42, La119 2.88", "C121": "H126 1.08, C120 1.41, C122 1.41, La119 2.89", "C122": "H127 1.08, C123 1.41, C121 1.41, La119 2.84", "C123": "H128 1.08, C122 1.41, C124 1.41, La119 2.82", "C124": "H129 1.08, C123 1.41, C120 1.42, La119 2.82"}, "gap_eV": {"r²SCAN+rVV10": 2.95, "HSE06-D3(BJ)": 3.68}, "dipole_e_Å": 0.19}, {"state": "the saddle", "is": "a saddle", "energy_eV": -0.85, "lengths_Å": {"H115–C120": 1.35, "La119–O114": 2.41, "O114–H115": 1.32, "La119–C120": 2.98, "La119–C121": 2.96, "La119–C122": 2.92, "La119–C123": 2.96, "La119–C124": 3.03}, "angles_deg": {"O114–H115–C120": 169, "La119–C120–H115": 54, "H115–O114–La119": 75, "C120–La119–O114": 58, "C121–La119–O114": 80, "C122–La119–O114": 104, "C123–La119–O114": 97, "C124–La119–O114": 71}, "imaginary_wavenumber_per_cm": 1113, "bonded_neighbours_Å": {"O114": "Zr111 1.93, La119 2.41", "H115": "C120 1.35, La119 2.44", "La119": "O114 2.41, H115 2.44, 15 C at 2.82 to 3.03", "C120": "H125 1.09, H115 1.35, C121 1.45, C124 1.45, La119 2.98", "C121": "H126 1.08, C122 1.38, C120 1.45, La119 2.96", "C122": "H127 1.08, C121 1.38, C123 1.44, La119 2.92", "C123": "H128 1.08, C124 1.38, C122 1.44, La119 2.96", "C124": "H129 1.08, C123 1.38, C120 1.45, La119 3.03"}, "gap_eV": {"r²SCAN+rVV10": 3.27, "HSE06-D3(BJ)": 4.01}, "dipole_e_Å": 0.31}, {"state": "the path's end", "is": "a minimum", "energy_eV": -1.43, "lengths_Å": {"H115–C120": 1.1, "La119–O114": 2.24, "O114–H115": 2.66, "La119–C120": 3.23, "La119–C121": 3.16, "La119–C122": 3.09, "La119–C123": 3.07, "La119–C124": 3.12}, "bonded_neighbours_Å": {"O114": "Zr111 1.88, La119 2.24", "H115": "C120 1.10", "La119": "O114 2.24, 14 C at 2.82 to 3.16", "C120": "H125 1.10, H115 1.10, C124 1.49, C121 1.50", "C121": "H126 1.08, C122 1.36, C120 1.50, La119 3.16", "C122": "H127 1.08, C121 1.36, C123 1.46, La119 3.09", "C123": "H128 1.08, C124 1.35, C122 1.46, La119 3.07", "C124": "H129 1.08, C123 1.35, C120 1.49, La119 3.12"}, "gap_eV": {"r²SCAN+rVV10": 2.78, "HSE06-D3(BJ)": 3.58}, "dipole_e_Å": 0.34}, {"state": "the surface after the step", "is": "a minimum", "lengths_Å": {"La119–O114": 2.27}, "bonded_neighbours_Å": {"O114": "Zr111 1.86, La119 2.27", "La119": "O114 2.27, O98 2.90, 10 C at 2.78 to 2.84"}, "gap_eV": {"r²SCAN+rVV10": 3.82, "HSE06-D3(BJ)": 4.58}, "band_edges_from_the_vacuum_eV": {"r²SCAN+rVV10": {"highest_filled": -5.69, "lowest_empty": -1.87}, "HSE06-D3(BJ)": {"highest_filled": -6.12, "lowest_empty": -1.54}}, "dipole_e_Å": -0.13, "other_bonds_since_the_reactants": "O98–La119 formed"}, {"state": "the leaving gas", "is": "a molecule of C₅H₆", "lengths_Å": {"H115–C120": 1.1}, "bonded_neighbours_Å": {"H115": "C120 1.10", "C120": "H125 1.10, H115 1.10, C121 1.50, C124 1.50", "C121": "H126 1.08, C122 1.35, C120 1.50", "C122": "H127 1.08, C121 1.35, C123 1.46", "C123": "H128 1.08, C124 1.35, C122 1.46", "C124": "H129 1.08, C123 1.35, C120 1.50"}, "hirshfeld_charges_e": {"H115": 0.06, "C120": -0.07, "C121": -0.05, "C122": -0.06, "C123": -0.06, "C124": -0.05}, "homo_lumo_gap_eV": {"r²SCAN+rVV10": 4.15, "HSE06-D3(BJ)": 4.99}}]}, "structures": {"about": "Positions in Å of the reacting groups and the atoms that hold them, with the vacuum along +z. The slab is periodic in its plane, so two bonded atoms may be printed a cell apart. The minima and saddles are r²SCAN+rVV10's.", "the path's start": "Zr111 2.78 11.38 15.30; O114 1.70 11.19 17.00; H115 1.79 11.86 17.68; La119 -0.56 10.13 17.59; C120 -1.09 12.76 16.55; C121 -1.97 12.66 17.64; C122 -2.94 11.67 17.34; C123 -2.67 11.17 16.05; C124 -1.52 11.83 15.56; H125 -0.25 13.44 16.45; H126 -1.91 13.23 18.56; H127 -3.76 11.37 17.98; H128 -3.23 10.40 15.53; H129 -1.03 11.66 14.61; C130 -0.64 7.29 17.24; C131 -1.53 7.82 16.26; C132 -0.76 8.47 15.27; C133 0.60 8.35 15.64; C134 0.67 7.63 16.86; H135 -0.93 6.74 18.12; H136 -2.61 7.73 16.25; H137 -1.14 8.95 14.39; H138 1.44 8.68 15.05; H139 1.58 7.36 17.39; C140 1.01 10.16 19.99; C141 0.12 11.26 20.11; C142 -1.18 10.74 20.29; C143 -1.10 9.33 20.25; C144 0.25 8.97 20.08; H145 2.08 10.22 19.86; H146 0.39 12.31 20.12; H147 -2.08 11.32 20.43; H148 -1.93 8.64 20.38; H149 0.65 7.97 20.02", "the saddle": "Zr111 2.68 11.38 15.38; O114 1.46 11.13 16.84; H115 0.40 11.91 16.90; La119 -0.30 9.71 17.69; C120 -0.80 12.52 16.84; C121 -1.58 12.36 18.05; C122 -2.62 11.49 17.78; C123 -2.56 11.11 16.39; C124 -1.49 11.77 15.81; H125 -0.30 13.47 16.61; H126 -1.36 12.83 19.00; H127 -3.36 11.14 18.49; H128 -3.23 10.43 15.89; H129 -1.17 11.69 14.78; C130 -0.69 6.99 17.04; C131 -1.50 7.70 16.12; C132 -0.65 8.38 15.22; C133 0.68 8.09 15.58; C134 0.66 7.23 16.70; H135 -1.04 6.36 17.85; H136 -2.58 7.71 16.08; H137 -0.97 8.99 14.39; H138 1.57 8.42 15.05; H139 1.53 6.81 17.20; C140 1.49 9.38 19.84; C141 0.75 10.54 20.17; C142 -0.57 10.15 20.47; C143 -0.65 8.75 20.32; C144 0.62 8.27 19.94; H145 2.54 9.35 19.58; H146 1.14 11.56 20.18; H147 -1.38 10.81 20.77; H148 -1.53 8.14 20.49; H149 0.89 7.24 19.77", "the path's end": "Zr111 2.67 11.33 15.38; O114 1.60 10.92 16.86; H115 -0.12 12.91 17.25; La119 -0.21 9.89 17.71; C120 -1.16 12.87 16.88; C121 -2.16 12.37 17.88; C122 -2.89 11.38 17.31; C123 -2.40 11.14 15.95; C124 -1.37 11.99 15.70; H125 -1.39 13.91 16.61; H126 -2.29 12.78 18.87; H127 -3.71 10.85 17.77; H128 -2.81 10.41 15.27; H129 -0.80 12.06 14.78; C130 -0.89 7.16 17.34; C131 -1.60 7.82 16.32; C132 -0.65 8.30 15.37; C133 0.64 7.93 15.82; C134 0.49 7.24 17.04; H135 -1.32 6.67 18.21; H136 -2.67 7.92 16.23; H137 -0.88 8.83 14.46; H138 1.56 8.12 15.30; H139 1.30 6.80 17.63; C140 1.30 10.34 20.06; C141 0.17 11.17 20.21; C142 -0.95 10.33 20.41; C143 -0.51 8.99 20.37; C144 0.89 9.00 20.15; H145 2.31 10.69 19.88; H146 0.17 12.25 20.20; H147 -1.97 10.66 20.59; H148 -1.13 8.11 20.51; H149 1.52 8.13 20.08"}, "notes_on_the_results": {"doubts": ["This path's product lies 1.2 eV above the lowest that was found in r²SCAN+rVV10, so the rise to it is this path's alone, and the step's may be far lower."]}, "run_times": ["search for the lowest product with the learned potential PET-MAD and D3(BJ), 5 runs (117 to 149 atoms): 646 to 877 s each on 16 vCPUs (AMD EPYC).", "first guesses at the step's saddles with the learned potential PET-MAD and D3(BJ), 5 runs (117 to 149 atoms): 393 to 599 s each on 16 vCPUs (AMD EPYC).", "relaxations with a learned potential, and not DFT, 6 runs (115 to 149 atoms): 37 to 68 s each on one shared H100.", "checks of the proposed structures with the learned potential PET-MAD and D3(BJ), 6 runs (117 to 149 atoms): 30 to 500 s each on 8 vCPUs (AMD EPYC, Intel Xeon).", "r²SCAN+rVV10 relaxation in VASP, with the learned potential PET-MAD choosing the steps, 32 runs (112 to 149 atoms): 310 to 2,273 s each on 32 vCPUs (AMD EPYC, Intel Xeon).", "r²SCAN+rVV10 single point in VASP, after a rough start in RPBE, 35 runs (112 to 149 atoms): 266 to 1,930 s each on 32 vCPUs (AMD EPYC, Intel Xeon).", "r²SCAN+rVV10 relaxation of a molecule in VASP, with the learned potential PET-MAD choosing the steps, 5 runs (3 to 31 atoms): 92 to 3,383 s each on 8 vCPUs (AMD EPYC, Intel Xeon).", "r²SCAN+rVV10 single point of a molecule in VASP, after a rough start in RPBE, 5 runs (3 to 31 atoms): 86 to 717 s each on 8 vCPUs (AMD EPYC, Intel Xeon).", "search for the step's paths with the learned potential PET-MAD and D3(BJ) (149 atoms): 7,032 s on 16 vCPUs (AMD EPYC).", "searches for saddles and their ends with a learned potential, and not DFT, 3 runs (149 atoms): 17 to 179 s each on one shared H100.", "turning groups about their bonds, with no energies: 2 s on 4 vCPUs (Intel Xeon).", "r²SCAN+rVV10 search for saddles and their ends in VASP, with the learned potential PET-MAD choosing the steps (149 atoms): 28,599 s on 32 vCPUs (AMD EPYC).", "relaxations with the learned potential PET-MAD and D3(BJ), 2 runs (138 atoms): 145 to 269 s each on 16 vCPUs (AMD EPYC).", "rev-vdW-DF2 single point in VASP, after a rough start in RPBE, 6 runs (118 to 149 atoms): 683 to 1,461 s each on 16 vCPUs (AMD EPYC, Intel Xeon).", "RPBE single point in VASP, after a rough start in RPBE, 6 runs (118 to 149 atoms): 466 to 1,108 s each on 16 vCPUs (AMD EPYC, Intel Xeon).", "HSE06-D3(BJ) single point in VASP, after a rough start in RPBE, 6 runs (118 to 149 atoms): 555 to 3,364 s each on 32 vCPUs (AMD EPYC, Intel Xeon).", "rev-vdW-DF2 single point of a molecule in VASP, after a rough start in RPBE, 2 runs (11 to 31 atoms): 145 to 1,277 s each on 8 vCPUs (AMD EPYC, Intel Xeon).", "RPBE single point of a molecule in VASP, after a rough start in RPBE, 2 runs (11 to 31 atoms): 76 to 498 s each on 8 vCPUs (AMD EPYC, Intel Xeon).", "HSE06-D3(BJ) single point of a molecule in VASP, after a rough start in RPBE, 2 runs (11 to 31 atoms): 40 to 2,410 s each on 8 vCPUs (AMD EPYC).", "r²SCAN+rVV10 force constants by finite differences in VASP, 5 runs (118 to 149 atoms): 2,007 to 9,112 s each on 32 vCPUs (AMD EPYC, Intel Xeon).", "r²SCAN+rVV10 force constants by finite differences in VASP, 2 runs (11 to 31 atoms): 1,933 to 7,023 s each on 8 vCPUs (AMD EPYC, Intel Xeon)."]}